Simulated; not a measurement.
{"formula": "Bi2(SeO3)3", "space_group": "P2_1/c", "property": "Bader charges", "method": {"name": "r²SCAN, with Bader's analysis of the density", "program": "our DFT code", "known_error": "In our tests on over 100 crystals, our DFT code's and VASP's mean charges of an element differed by 0.01 e in the median, and by about 0.3 e at most, in perchlorates, where our DFT code's match a calculation with all the electrons."}, "notes": ["A Bader charge is not an oxidation state: in a salt it's usually smaller, and in an alloy it also counts how the atoms share the space.", "Our own script averages the atoms' charges, and gives any maximum of the density on a bond between two like atoms of a non-metal or metalloid to those atoms.", "The values leave out spin–orbit coupling.", "The remaining notes are on the crystal's structure and ground state.", "With spin–orbit coupling a gap in r²SCAN is usually too narrow, so it needn't be nearer the real one than the gap without."], "caution": "The crystal's structure or ground state is in some doubt; see the notes after the results.", "values": {"mean_charges_e": {"Bi": 2.09, "Se": 2.06, "O": -1.15}, "mean_basin_volumes_Å3": {"Bi": 17.9, "Se": 15.8, "O": 15.0}}, "structure": {"cell": {"a": 13.543, "b": 4.735, "c": 15.402, "beta": 117.67}, "sites": [["Bi", "4e", 0.1534, 0.1377, 0.3439], ["Bi", "4e", 0.3313, 0.1332, 0.6887], ["Se", "4e", 0.0682, 0.7165, 0.1234], ["Se", "4e", 0.3293, 0.6224, 0.5185], ["Se", "4e", 0.4286, 0.5934, 0.8673], ["O", "4e", 0.0452, 0.6505, 0.7181], ["O", "4e", 0.057, 0.0506, 0.4326], ["O", "4e", 0.1567, 0.0551, 0.6827], ["O", "4e", 0.2131, 0.7039, 0.4109], ["O", "4e", 0.288, 0.6789, 0.6061], ["O", "4e", 0.2976, 0.0359, 0.293], ["O", "4e", 0.3179, 0.2377, 0.0102], ["O", "4e", 0.4127, 0.5573, 0.3395], ["O", "4e", 0.4892, 0.0337, 0.3003]], "relaxed_in": "r²SCAN", "starting_structure": "a measured one from the Crystallography Open Database"}, "ground_state": {"method": "r²SCAN", "program": "our DFT code", "energy_above_hull_meV_per_atom": 0, "magnetic_order": "none"}, "notes_on_the_results": {"notes": ["The remaining notes are on the crystal's structure and ground state.", "The ground state's band edges weren't searched for again with spin–orbit coupling, so its gap with that may be too wide.", "Without spin–orbit coupling, a wide gap in r²SCAN of an oxide of Bi is typically within about 10% of the measured edge of absorption."]}, "run_times": {"this_property": ["Our DFT code, r²SCAN single point with Bader charges (56 atoms, 48 k-points): 31 s on 16 vCPUs (AMD EPYC)."]}}